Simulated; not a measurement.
{"formula": "Sc2ZrCo3", "space_group": "P-3m1", "property": "orbital make-up of the electronic states", "method": {"name": "r²SCAN, with Löwdin's projections of the states", "program": "our DFT code", "known_error": "In our tests on 61 crystals, our DFT code and VASP agreed within 0.05 eV on a centre and 1 point on a share nine times in ten, but another choice of orbitals often changes a share by 10 to 60% of itself, and typically moves a centre by 0.1 eV, or by 0.3 for an early metal's d and 0.7 for a metal's p."}, "notes": ["Our DFT code projects the states on free atoms' orbitals, made orthogonal by Löwdin's method, and our own script averages over energy, so counts and shares are approximate.", "A shell's centre is the mean energy of the middle 80% of its filled states, over all its element's atoms, and its marks are the means around their 10% and 90% points. Its count includes its share of the bonds, so a formally empty shell has one too.", "Energies are from the Fermi level, and states are counted down to −12 eV, or −17 for Sc 3d and Zr 4d. A shell may have gaps between its marks, so its centre is a mean and needn't be a level. Weight in a distant band can pull a mark far out, and the centre too.", "Densities of states are of both spins, and are converged to about 5%, except beside narrow peaks and in dips. Those at the Fermi level are averaged over about 0.1 eV, so beside a steep edge they take in its tail.", "The rest of the states lies in shells that aren't named, such as most elements' outer s, or in no orbital, as between the atoms. Most metals' empty p shells aren't projected on, so their neighbours' counts and shares take in part of that weight.", "The d shell of Sc is wide enough to take in part of the neighbours' states, so its weight in the filled states and at the Fermi level can be too high.", "The remaining notes are on the crystal's structure and ground state.", "r²SCAN can give a metal moments that are too large, or that the real one lacks, and can choose the wrong order."], "values": {"filled_shells": {"Sc 3d": {"electrons_per_atom": 2.0, "centre_eV": -1.83, "lower_mark_eV": -3.5, "upper_mark_eV": -0.6}, "Zr 4d": {"electrons_per_atom": 3.2, "centre_eV": -2.21, "lower_mark_eV": -3.7, "upper_mark_eV": -0.7}, "Co 3d": {"electrons_per_atom": 7.9, "centre_eV": -1.89, "lower_mark_eV": -3.1, "upper_mark_eV": -0.9}}, "states_at_the_fermi_level_per_eV_per_atom": 0.38, "mean_states_per_eV_per_atom_in_ranges_from_the_fermi_level": {"−1.5 to 0 eV": 1.24, "−0.3 to 0 eV": 0.39, "0 to 0.3 eV": 0.37, "0 to 1.5 eV": 0.52}, "shares_at_the_fermi_level_percent": {"Zr 4d": 23, "Sc 3d": 22, "Co 3d": 22, "the rest": 34}, "states_at_the_fermi_level_per_eV_per_atom_of_its_element": {"Sc 3d": 0.25, "Zr 4d": 0.51, "Co 3d": 0.16}}, "structure": {"cell": {"a": 4.471, "c": 10.955}, "sites": [["Sc", "1a", 0, 0, 0], ["Sc", "1b", 0, 0, 0.5], ["Sc", "2d", "1/3", "2/3", 0.1624], ["Zr", "2d", "1/3", "2/3", 0.6683], ["Co", "2c", 0, 0, 0.252], ["Co", "2d", "1/3", "2/3", 0.4161], ["Co", "2d", "1/3", "2/3", 0.9141]], "relaxed_in": "r²SCAN", "starting_structure": "a calculated one from the Alexandria database"}, "ground_state": {"method": "r²SCAN", "program": "our DFT code", "energy_above_hull_meV_per_atom": 0, "magnetic_order": "ferromagnetic"}, "notes_on_the_results": {"notes": ["Within 1.5 eV of the Fermi level the density of states, per eV and atom and averaged over about 0.1 eV, is highest (2.41) at −1.00 eV. Within 1.5 eV of the Fermi level it is lowest (0.34) at +0.35 eV."]}, "run_times": {"this_property": ["Our DFT code, r²SCAN single point with density of states (12 atoms, 324 k-points, 1,734-point k-mesh for the density of states, spin-polarised): 34 s on 16 vCPUs (AMD EPYC)."]}}